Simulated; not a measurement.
{"material": "amorphous SiO₂/largely crystalline HfO₂ with an oxide layer of 75% Ge and 25% Y", "family": "dipole layers between amorphous silica and largely crystalline hafnia", "design": {"dopant": "Ge", "codopant": "Y", "share": 25}, "added_cations_1e14_per_cm2": {"Ge": 5.44, "Y": 1.81}, "method": "Learned potentials made this structure. NEP89 quenched the two films, and PET-MAD relaxed them, and then, with every mass set to 25 u, melted the middle of the stack at 5000 K, held it at 3200 K for 4.5 ps, cooled it to 1400 K in 9 ps and then to 100 K, and relaxed it. r²SCAN at 500 eV (PAW, Γ point, dipole correction) then relaxed it for up to 12 steps, towards 0.12 eV/Å. Atoms tagged 0 stayed where the potentials put them, and those tagged 2 moved as one body. The undoped stacks' and crystalline oxides' values were calculated beforehand in the DFT code, with the same PAW files. A threshold shift is the vacuum step of a blank, which is the same stack with a layer of HfO₂, less this stack's.", "check_against_measurements": "This method missed its check: for six elements, differences between mean shifts were 0.32 V off, where 0.25 was allowed and predicting no change gives 0.44. That supports a large change's direction, and not its size. The other quantities are unchecked. No measured shift was compared for Ge. Measured with Y alone, in other stacks: −0.14 V for 0.1 nm of its oxide, and −0.22 V for 0.7 nm (Zheng et al., IEEE Transactions on Electron Devices, 2022).", "limits": "There is no silicon channel, gate metal or fixed charge, and the layer was put at the interface by hand. The potentials have no explicit long-range electrostatics. PET-MAD's energies favour large dipoles more than r²SCAN's do, so it probably exaggerates differences between layers. The slab's free faces can set its gap. The melt's height is fixed by an assumed volume for each oxide, which the added thickness mostly repeats.", "note": "This is one small glass. Its step scatters from glass to glass by 0.6 to 1.2 V, depending on the layer, so only the mean of many is a prediction. A state's shares are as the DFT code divides it among the atoms, and another division would give other shares.", "zero_of_the_shifts": "The blank only adds HfO₂ to HfO₂, which should shift nothing, yet its vacuum step lies 0.26 ± 0.05 V from that of the stack with no layer, for an unknown cause. So the zero of these shifts is unsure by about that much, and those from the blank were mostly more negative than the measured ones. This layer's mean shift is negative from the blank and positive from the stack with no layer, so the calculation doesn't show which way it moves a threshold.", "threshold_shift_of_all_cells_V": {"mean": -0.084, "standard_error": 0.071, "cells": 126, "mean_from_the_stack_with_no_layer": 0.177}, "r2SCAN": {"vacuum_step_hafnia_less_silica_eV": -1.49, "slab_gap_eV": 4.377, "highest_filled_state_shares": {"O": 0.96, "Si": 0.01, "Hf": 0.02, "Y": 0.0, "Ge": 0.01}, "lowest_empty_state_shares": {"O": 0.4, "Si": 0.0, "Hf": 0.57, "Y": 0.0, "Ge": 0.02}, "threshold_shift_V": -0.339, "largest_force_left_eV_per_angstrom": 0.112, "dopants": {"Ge": {"effective_coordination_number": 4.13, "oxygen_bond_angstrom": 1.767, "share_of_its_oxygens_on_Si": 0.27, "share_of_its_oxygens_on_Hf": 0.5}, "Y": {"effective_coordination_number": 4.88, "oxygen_bond_angstrom": 2.245, "share_of_its_oxygens_on_Si": 0.22, "share_of_its_oxygens_on_Hf": 0.56}}, "Si_O_Si_bridges": 43, "oxygens_on_one_Si": 10, "O_O_bonds": 0}, "structure_from_the_learned_potentials": {"cell_angstrom": [10.5, 10.5, 29.0], "elements": "O O Si O O Si O O O O Si Si O Si O O Si Si Si O Si O O O Si Si O O O O Si Si O O O O Si O O O O O Si O Si Si O Si O O O O Si O O O O O O O O Si O Si Si Si O O Si O O O O O Hf O O O O O O Hf Hf Hf Hf O Hf Hf O O O O O O O Hf O Hf O O O O O O Hf O Hf Hf O O Hf O Hf O O O O O Hf Hf Hf O O Hf O O O Hf O O O Hf Hf O O Hf O O O O Hf Hf O O O Y O O O O Ge Ge O O O O O Y O Ge Ge O O O Ge Ge O", "tags": "10011100110111100111001010010100011010000001010000110001011001111111010121122121211112211111222221211221122211222122111111112222111221221211222211111111111111111111111", "positions_angstrom": [[2.029, 7.724, 17.799], [4.109, 6.675, 7.346], [1.584, 4.051, 7.869], [7.636, 10.048, 12.47], [6.268, 6.071, 11.382], [1.376, 3.803, 11.13], [2.352, 7.379, 5.593], [8.678, 5.124, 7.486], [3.86, 1.596, 10.269], [8.586, 3.492, 9.522], [1.629, 8.667, 6.313], [5.805, 6.39, 12.92], [0.094, 1.967, 13.745], [1.719, 9.334, 9.292], [4.74, 2.558, 12.681], [1.655, 8.47, 7.94], [7.398, 9.168, 8.402], [1.422, 1.298, 13.013], [7.649, 0.346, 11.062], [1.843, 2.4, 11.847], [3.836, 0.393, 6.171], [2.869, 3.189, 7.401], [4.248, 6.187, 16.576], [0.127, 3.354, 7.705], [3.085, 6.296, 11.824], [7.943, 5.652, 6.122], [7.91, 9.407, 5.302], [7.314, 9.65, 15.316], [6.96, 10.434, 7.482], [1.218, 10.281, 12.43], [5.672, 6.67, 7.766], [6.789, 10.482, 5.861], [5.194, 10.15, 5.621], [0.714, 8.76, 10.399], [1.362, 4.652, 17.947], [5.534, 3.272, 6.527], [1.082, 8.69, 12.004], [0.074, 8.82, 5.825], [6.182, 8.06, 8.461], [6.534, 6.389, 6.434], [7.602, 4.289, 5.25], [2.514, 9.981, 5.919], [3.943, 3.288, 6.172], [3.31, 9.485, 9.756], [9.007, 8.393, 6.028], [10.319, 3.166, 14.824], [3.984, 0.674, 7.776], [2.973, 6.073, 6.34], [8.116, 2.613, 7.153], [3.692, 1.853, 5.417], [10.274, 3.78, 11.406], [1.716, 4.046, 9.548], [9.042, 3.619, 8.001], [3.614, 4.779, 5.518], [7.008, 1.477, 5.217], [3.89, 6.031, 10.419], [8.846, 6.849, 5.475], [1.948, 5.12, 11.944], [7.728, 3.572, 11.987], [8.65, 8.45, 7.626], [5.913, 5.393, 8.734], [3.283, 0.55, 9.216], [8.906, 1.393, 11.059], [8.905, 3.025, 11.021], [5.065, 2.259, 11.112], [5.351, 5.3, 10.258], [0.051, 7.857, 12.877], [5.277, 3.718, 10.488], [7.038, 2.917, 5.987], [7.755, 9.754, 9.863], [1.665, 5.462, 7.091], [6.305, 1.242, 10.915], [0.52, 5.973, 23.777], [3.846, 0.759, 18.092], [2.668, 4.27, 19.668], [8.16, 7.714, 21.768], [5.439, 0.719, 21.963], [4.388, 2.368, 15.658], [8.204, 2.462, 23.722], [4.06, 9.626, 20.078], [0.514, 2.473, 23.782], [5.269, 9.574, 18.351], [2.864, 7.761, 19.691], [0.436, 9.317, 17.996], [5.29, 5.792, 18.352], [0.512, 9.476, 23.783], [6.912, 4.214, 23.35], [8.113, 7.797, 19.582], [6.521, 4.086, 18.083], [9.845, 2.576, 16.24], [6.492, 0.756, 18.052], [9.278, 7.585, 15.7], [8.16, 4.212, 21.764], [8.204, 9.459, 23.728], [5.439, 4.219, 21.96], [1.662, 7.724, 23.354], [0.189, 0.721, 21.966], [2.462, 0.785, 19.699], [2.91, 7.73, 21.767], [4.045, 2.449, 20.11], [4.206, 6.067, 13.008], [8.16, 0.711, 21.77], [5.439, 7.722, 21.962], [9.244, 2.346, 19.675], [2.818, 0.689, 16.084], [0.187, 7.724, 21.967], [4.324, 2.469, 22.249], [6.91, 7.714, 23.353], [1.022, 4.27, 14.89], [6.904, 6.086, 19.6], [1.66, 0.724, 23.357], [8.209, 5.958, 23.723], [9.575, 2.468, 22.251], [6.77, 2.395, 19.969], [5.763, 2.467, 23.777], [2.955, 9.475, 23.727], [1.51, 6.078, 19.935], [1.521, 2.665, 19.803], [7.944, 4.173, 19.604], [0.242, 2.713, 18.02], [5.366, 2.415, 18.531], [1.604, 9.355, 19.734], [6.77, 9.395, 19.791], [7.988, 0.602, 19.576], [2.91, 4.222, 21.764], [2.96, 5.974, 23.718], [2.958, 2.477, 23.726], [9.577, 5.968, 22.251], [9.902, 7.432, 18.379], [5.249, 0.157, 13.945], [4.097, 5.822, 20.078], [9.573, 9.471, 22.254], [6.909, 0.714, 23.354], [9.462, 4.495, 18.254], [5.766, 5.967, 23.774], [4.327, 5.97, 22.245], [9.321, 5.91, 20.212], [0.189, 4.218, 21.966], [9.295, 9.508, 20.135], [0.697, 0.76, 18.54], [1.665, 4.221, 23.352], [4.323, 9.471, 22.252], [5.762, 9.467, 23.78], [2.91, 0.728, 21.77], [2.108, 6.826, 15.249], [0.109, 6.475, 14.468], [6.897, 2.544, 14.5], [1.972, 2.346, 16.835], [6.064, 7.909, 13.395], [1.365, 9.9, 16.348], [5.271, 1.899, 14.217], [7.548, 3.928, 13.678], [2.483, 7.783, 12.009], [4.582, 7.701, 18.599], [6.6, 5.37, 13.916], [2.543, 1.149, 14.168], [1.631, 0.477, 9.006], [2.855, 4.31, 16.088], [9.155, 4.271, 14.29], [0.076, 5.833, 18.837], [6.585, 9.532, 13.756], [7.024, 8.002, 17.637], [4.038, 9.19, 16.431], [8.966, 9.855, 17.58], [3.157, 7.63, 16.389], [8.196, 8.677, 16.462], [4.008, 4.088, 18.117]]}, "structure_after_r2SCAN": {"cell_angstrom": [10.5, 10.5, 29.0], "elements": "O O Si O O Si O O O O Si Si O Si O O Si Si Si O Si O O O Si Si O O O O Si Si O O O O Si O O O O O Si O Si Si O Si O O O O Si O O O O O O O O Si O Si Si Si O O Si O O O O O Hf O O O O O O Hf Hf Hf Hf O Hf Hf O O O O O O O Hf O Hf O O O O O O Hf O Hf Hf O O Hf O Hf O O O O O Hf Hf Hf O O Hf O O O Hf O O O Hf Hf O O Hf O O O O Hf Hf O O O Y O O O O Ge Ge O O O O O Y O Ge Ge O O O Ge Ge O", "tags": "10011100110111100111001010010100011010000001010000110001011001111111010121122121211112211111222221211221122211222122111111112222111221221211222211111111111111111111111", "positions_angstrom": [[2.296, 7.306, 17.58], [4.109, 6.675, 7.346], [1.584, 4.051, 7.869], [7.835, 9.936, 12.442], [6.4, 5.889, 11.359], [1.47, 3.701, 11.117], [2.352, 7.379, 5.593], [8.678, 5.124, 7.486], [3.999, 1.441, 10.304], [8.633, 3.466, 9.527], [1.629, 8.667, 6.313], [5.969, 6.194, 12.9], [0.205, 1.715, 13.597], [1.807, 9.244, 9.323], [4.899, 2.435, 12.681], [1.655, 8.47, 7.94], [7.398, 9.168, 8.402], [1.58, 1.129, 12.909], [7.801, 0.265, 11.055], [1.961, 2.278, 11.768], [3.836, 0.393, 6.171], [2.869, 3.189, 7.401], [4.453, 5.762, 16.35], [0.127, 3.354, 7.705], [3.216, 6.136, 11.886], [7.943, 5.652, 6.122], [7.91, 9.407, 5.302], [7.534, 9.382, 15.223], [6.96, 10.434, 7.482], [1.398, 10.107, 12.354], [5.672, 6.67, 7.766], [6.789, 10.482, 5.861], [5.194, 10.15, 5.621], [0.87, 8.546, 10.405], [1.62, 4.226, 17.764], [5.534, 3.272, 6.527], [1.23, 8.508, 12.005], [0.074, 8.82, 5.825], [6.182, 8.06, 8.461], [6.534, 6.389, 6.434], [7.602, 4.289, 5.25], [2.514, 9.981, 5.919], [3.943, 3.288, 6.172], [3.421, 9.368, 9.699], [9.007, 8.393, 6.028], [10.468, 2.859, 14.734], [3.984, 0.674, 7.776], [2.973, 6.073, 6.34], [8.116, 2.613, 7.153], [3.692, 1.853, 5.417], [10.373, 3.689, 11.407], [1.761, 4.024, 9.544], [9.042, 3.619, 8.001], [3.614, 4.779, 5.518], [7.008, 1.477, 5.217], [3.968, 5.872, 10.463], [8.846, 6.849, 5.475], [2.042, 4.986, 12.001], [7.835, 3.455, 11.964], [8.65, 8.45, 7.626], [5.913, 5.393, 8.734], [3.362, 0.454, 9.237], [9.052, 1.31, 10.995], [9.011, 2.94, 10.988], [5.203, 2.145, 11.103], [5.432, 5.176, 10.253], [0.168, 7.678, 12.832], [5.387, 3.586, 10.435], [7.038, 2.917, 5.987], [7.84, 9.692, 9.85], [1.665, 5.462, 7.091], [6.453, 1.145, 10.947], [0.795, 5.531, 23.548], [4.098, 0.314, 17.862], [2.949, 3.834, 19.457], [8.435, 7.272, 21.539], [5.715, 0.277, 21.734], [4.654, 2.027, 15.627], [8.48, 2.021, 23.493], [4.335, 9.192, 19.847], [0.79, 2.031, 23.553], [5.54, 9.13, 18.117], [3.143, 7.32, 19.466], [0.701, 8.886, 17.812], [5.559, 5.364, 18.102], [0.788, 9.034, 23.554], [7.188, 3.772, 23.12], [8.384, 7.357, 19.359], [6.788, 3.651, 17.841], [10.04, 2.169, 16.111], [6.75, 0.31, 17.832], [9.455, 7.196, 15.493], [8.436, 3.77, 21.535], [8.48, 9.017, 23.499], [5.715, 3.777, 21.73], [1.937, 7.282, 23.125], [0.465, 0.279, 21.737], [2.735, 0.345, 19.484], [3.185, 7.288, 21.538], [4.324, 2.009, 19.877], [4.373, 5.866, 13.022], [8.435, 0.269, 21.541], [5.715, 7.28, 21.732], [9.515, 1.903, 19.489], [3.061, 0.29, 15.902], [0.463, 7.282, 21.738], [4.6, 2.027, 22.02], [7.186, 7.272, 23.124], [1.198, 3.918, 14.799], [7.177, 5.649, 19.351], [1.935, 0.282, 23.128], [8.485, 5.516, 23.494], [9.851, 2.026, 22.022], [7.037, 1.961, 19.714], [6.039, 2.025, 23.548], [3.231, 9.033, 23.498], [1.783, 5.651, 19.733], [1.802, 2.23, 19.608], [8.191, 3.731, 19.375], [0.499, 2.272, 17.863], [5.625, 1.982, 18.276], [1.882, 8.909, 19.523], [7.046, 8.952, 19.567], [8.256, 0.148, 19.34], [3.186, 3.78, 21.534], [3.236, 5.532, 23.489], [3.233, 2.035, 23.496], [9.853, 5.526, 22.022], [10.176, 6.99, 18.146], [5.427, -0.074, 13.874], [4.381, 5.385, 19.85], [9.849, 9.029, 22.025], [7.184, 0.272, 23.125], [9.729, 4.051, 18.069], [6.042, 5.526, 23.544], [4.603, 5.529, 22.016], [9.589, 5.492, 19.992], [0.465, 3.777, 21.736], [9.577, 9.056, 19.915], [0.944, 0.318, 18.371], [1.94, 3.779, 23.123], [4.598, 9.029, 22.023], [6.038, 9.025, 23.551], [3.186, 0.286, 21.541], [2.315, 6.511, 15.002], [0.329, 6.141, 14.271], [7.106, 2.303, 14.416], [2.22, 1.914, 16.7], [6.235, 7.726, 13.299], [1.614, 9.515, 16.158], [5.486, 1.663, 14.14], [7.709, 3.743, 13.66], [2.647, 7.631, 12.063], [4.852, 7.262, 18.379], [6.781, 5.197, 13.91], [2.72, 1.003, 14.051], [1.705, 0.397, 9.137], [3.072, 3.871, 15.916], [9.32, 4.01, 14.274], [0.348, 5.398, 18.632], [6.785, 9.324, 13.679], [7.256, 7.574, 17.413], [4.297, 8.764, 16.194], [9.212, 9.423, 17.423], [3.398, 7.222, 16.154], [8.416, 8.304, 16.272], [4.271, 3.669, 17.901]]}, "run_times": ["melt and quench of 2 cells with the learned potential PET-MAD, 64 runs (167 atoms): 2,322 to 6,673 s each on 4 vCPUs (AMD EPYC, Intel Xeon).", "r²SCAN relaxation, 127 runs (167 atoms): 107 to 737 s each on 16 vCPUs (AMD EPYC, Intel Xeon).", "HSE06 single point, 4 runs (167 atoms): 471 to 529 s each on 16 vCPUs (AMD EPYC)."]}